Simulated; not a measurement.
{"formula": "Ra3Tc2O7", "space_group": "I4/mmm", "property": "relaxed structure and formation energy", "method": {"name": "r²SCAN", "program": "dft", "known_error": "On oxides and halides in our tests, it missed measured formation enthalpies by 0.07 eV per atom and volumes by 1% on average."}, "notes": ["A learned potential took the relaxation's first steps, and DFT finished it. No distortion of lower symmetry was looked for, except any that an order of spins or orbitals brings, so the crystal may be unstable against one.", "The values with spin–orbit coupling rest on a further run, with no atom moved and the spins started along c. All the others leave it out.", "The hull is built from a list of measured and predicted phases of these elements, in the same method. Most of those were relaxed by a learned potential and then loosely by DFT, which in a few left the potential's cell as it was.", "In our tests the cohesive energies of 22 transition metals missed by 0.4 eV per atom on average, and a compound carries its elements' errors in proportion.", "The density takes Tc's mass number as 98.", "A label such as Ra1 counts that element's sites, in the structure's order.", "The formation energy is relative to bcc Ra, hcp Tc and O₂ molecules.", "Our list of phases has no other structure of this formula, so none was compared.", "Nearly all the compounds of Ra from which the hull is built are copies of like elements' compounds, so a missing competing phase is likelier than usual.", "Its gap is called direct or indirect in the zone of the magnetic cell, which is twice as large as the crystal's primitive cell and folds its bands.", "r²SCAN can choose the wrong magnetic order, or give one to a crystal that really has none."], "caution": "Some of these results are doubtful; see the notes after them.", "values": {"formation_energy_eV_per_atom": -2.386, "energy_above_hull_meV_per_atom": 7, "cohesive_energy_eV_per_atom": 5.45, "band_gap_eV": 1.42, "gap_is_direct": true, "least_direct_gap_eV": 1.42, "density_g_per_cm3": 8.9, "volume_Å3_per_atom": 15.33, "magnetic_order": "antiferromagnetic", "kind_of_order_is_decided_in_this_method": true, "net_moment_μB_per_formula_unit": 0.0, "formation_energy_with_spin_orbit_eV_per_atom": -2.386, "band_gap_with_spin_orbit_eV": 1.4, "dimensions_of_bonding": 3, "is_polar": false, "nearest_neighbours_Å": {"Tc–O": 2.01, "Ra–O": 2.84}, "neighbours": {"Ra1": "12 O (4 at 2.89 and 8 at 2.92 Å) [RaO₁₂ cuboctahedron]", "Ra2": "9 O (4 at 2.84 and 5 at 2.89 Å)", "Tc": "6 O (1 at 2.01, 4 at 2.04 and 1 at 2.07 Å) [TcO₆ octahedron]", "O1": "2 Tc at 2.07 Å (180° apart) and 4 Ra at 2.89 Å", "O2": "1 Tc at 2.01 Å and 5 Ra at 2.89 Å", "O3": "2 Tc at 2.04 Å (179° apart) and 4 Ra (2 at 2.84 and 2 at 2.92 Å)"}, "shortest_distances_of_other_pairs_Å": {"Ra–Tc": 3.5}, "lowest_mixture_of_other_formulas": [{"formula": "Ra2TcO4", "space_group": "I4/mmm", "share_of_atoms": 0.583, "formation_energy_eV_per_atom": -2.435, "structure_is_by_analogy": true}, {"formula": "RaTcO3", "space_group": "P6_3/mmc", "share_of_atoms": 0.417, "formation_energy_eV_per_atom": -2.335, "structure_is_by_analogy": true}], "energy_above_that_mixture_meV_per_atom": 7}, "structure": {"cell": {"a": 4.083, "c": 22.07}, "sites": [["Ra", "2a", 0, 0, 0], ["Ra", "4e", 0, 0, 0.1838], ["Tc", "4e", 0, 0, 0.4061], ["O", "2b", 0, 0, 0.5], ["O", "4e", 0, 0, 0.315], ["O", "8g", 0, 0.5, 0.0946]], "relaxed_in": "r²SCAN", "before_relaxation": {"source": "a guess, made by putting other elements into another crystal's structure, with its cell estimated from like compounds, by learned potentials and a fit to DFT's volumes", "space_group": "I4/mmm", "cell": {"a": 4.037, "c": 22.017}, "sites": [["Ra", "2a", 0, 0, 0], ["Ra", "4e", 0, 0, 0.1833], ["Tc", "4e", 0, 0, 0.4059], ["O", "2b", 0, 0, 0.5], ["O", "4e", 0, 0, 0.3127], ["O", "8g", 0, 0.5, 0.0941]]}}, "notes_on_the_results": {"notes": ["Through its 12 O, Ra1 shares faces with 6 Ra and 8 Tc, and corners with 12 Ra. Through its 9 O, Ra2 shares faces with 5 Ra and 4 Tc, edges with 4 Ra, and corners with 8 Ra and 1 Tc. Through its 6 O, Tc shares faces with 8 Ra, and corners with 1 Ra and 5 Tc (Tc–O–Tc 179 to 180°).", "The relaxed crystal is itself among the listed phases, one built by analogy with a form of Ba₃Tc₂O₇.", "Technetium and radium have no stable isotopes, so this crystal is radioactive.", "Without a U, the gap in r²SCAN of a compound with moments on an open d shell can be several times too narrow."]}, "run_times": {"relaxation_and_ground_state": ["The learned potential PET-MAD, first guess at the structure, which DFT may not use (12 atoms): 16 s on 4 vCPUs (AMD EPYC).", "r²SCAN single point, 7 runs: from 6 s (12 atoms, 128 k-points, light settings) to 67 s (24 atoms, 64 k-points, spin-polarised, light settings) on 4 vCPUs, summing to 3.3 min.", "r²SCAN single point, 6 runs (spin-polarised): from 13 s (24 atoms, 64 k-points, light settings) to 57 s (24 atoms, 100 k-points, light settings) on 16 vCPUs, summing to 3.1 min.", "r²SCAN relaxation, 2 runs (spin-polarised): 80 s (12 atoms, 243 k-points, 8 steps) and 81 s (24 atoms, 32 k-points, 6 steps) on 16 vCPUs.", "r²SCAN single point with band energies, 3 runs (24 atoms, spin-polarised): from 17 s (24 k-points, bands at 8 k-points) to 27 s (100 k-points, bands at 9 k-points) on 16 vCPUs, summing to 67 s.", "r²SCAN+SOC single point with band energies (24 atoms, 24 k-points, bands at 8 k-points): 1.9 min on 16 vCPUs (AMD EPYC).", "Together these used 2.6 vCPU-hours."]}}